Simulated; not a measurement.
{"formula": "Sr2Ni2Cu15", "space_group": "R-3m", "property": "electric field gradients and quadrupole couplings", "method": {"name": "r²SCAN", "program": "our DFT code", "known_error": "In our tests on 74 crystals, 83 quadrupole couplings of various elements lay typically 10% from the measured ones, and within 25% four times in five, though small ones can be far off."}, "notes": ["The gradients are for atoms at rest. Vzz is the tensor's principal value of largest size. A coupling is the size of eQVzz/h, for the isotope's tabulated quadrupole moment Q (Stone, IAEA, INDC(NDS)-0833, 2021). A site's number counts its element's sites in the structure's order.", "The gradient at Ni is less sure than the known error says. In our repeats of gradients over 0.3 × 10²¹ V/m² that passed our other checks, our DFT code's and VASP's sizes differed by over a quarter at 17 of 48 sites of Ni and 12 of 44 of Ir, against 4% of all others."], "caution": "Some of these results are doubtful; see the notes after them.", "structure": {"cell": {"a": 8.588, "c": 12.392}, "sites": [["Sr", "6c", 0, 0, 0.3411], ["Ni", "6c", 0, 0, 0.0944], ["Cu", "9d", 0.5, 0, 0.5], ["Cu", "18f", 0.284, 0, 0], ["Cu", "18h", 0.162, 0.838, 0.177]], "relaxed_in": "r²SCAN", "starting_structure": "a calculated one from the Alexandria database"}, "values": {"sites": {"Sr": {"Vzz_1e21_V_per_m2": 1.51, "asymmetry": 0.0, "isotope": "87Sr", "quadrupole_coupling_size_MHz": 11.1, "highest_NQR_line_MHz": 1.85}, "Ni": {"Vzz_1e21_V_per_m2": 1.44, "asymmetry": 0.0, "isotope": "61Ni", "quadrupole_coupling_size_MHz": 5.64, "highest_NQR_line_MHz": 2.82}, "Cu1": {"Vzz_1e21_V_per_m2": 3.75, "asymmetry": 0.15, "Vzz_axis": "at 58° to its shortest bond (to Cu)", "isotope": "63Cu", "quadrupole_coupling_size_MHz": 19.9, "highest_NQR_line_MHz": 10.0}, "Cu2": {"Vzz_1e21_V_per_m2": -2.89, "asymmetry": 0.66, "Vzz_axis": "at 27° to its shortest bond (to Cu)", "isotope": "63Cu", "quadrupole_coupling_size_MHz": 15.4, "highest_NQR_line_MHz": 8.21}, "Cu3": {"Vzz_1e21_V_per_m2": -3.62, "asymmetry": 0.88, "Vzz_axis": "at right angles to c", "isotope": "63Cu", "quadrupole_coupling_size_MHz": 19.3, "highest_NQR_line_MHz": 10.8}}}, "ground_state": {"method": "r²SCAN", "program": "our DFT code", "energy_above_hull_meV_per_atom": 46, "magnetic_order": "none"}, "notes_on_the_results": {"notes": ["By Löwdin's projections, Cu1's d orbitals hold 9.77 electrons, and dxy + dx²−y² − (dxz + dyz)/2 − dz² is 0.00, with z along the axis of Vzz; Cu2's d orbitals hold 9.79 electrons, and dxy + dx²−y² − (dxz + dyz)/2 − dz² is +0.01, with z along the axis of Vzz; Cu3's d orbitals hold 9.78 electrons, and dxy + dx²−y² − (dxz + dyz)/2 − dz² is +0.02, with z along the axis of Vzz. These counts move charge from anions to cations, so they compare only between sites with like neighbours, and to about 0.03 electron. A positive imbalance makes Vzz more positive, but uneven p orbitals, which aren't counted, often outweigh it.", "At Sr and Ni, a coarser mesh of k-points may change the gradient by up to a quarter, or by 0.04 × 10²¹ V/m² where it is small.", "Where the asymmetry is near 1, Vzz's sign and axis say little."]}, "run_times": {"this_property": ["Our DFT code, r²SCAN single point with electric field gradients, 2 runs (19 atoms): 20 s (400 k-points) and 71 s (864 k-points) on 16 vCPUs (Intel Xeon).", "Our DFT code, r²SCAN single point (19 atoms, 400 k-points): 49 s on 16 vCPUs (Intel Xeon).", "Together these used 37 vCPU-minutes."]}}